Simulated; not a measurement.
{"formula": "Mg2NiIn3", "space_group": "Cmcm", "property": "plasma frequency and Fermi velocity", "method": {"name": "r²SCAN", "program": "The DFT code and BoltzTraP2 26.3.1", "known_error": "In our tests on 28 metals, its plasma frequencies missed the measured ones by 13% in the median and were mostly too high, most of all in the magnets Fe and FeSn, at 1.7 and 2.6 times the measured."}, "notes": ["BoltzTraP2 interpolated the bands from 2392 irreducible k-points. The sums over the Fermi surface are at 300 K, without spin–orbit coupling. The plasma frequency is Drude's, unscreened. All electrons are taken to have one mean free path λ, which isn't calculated. Correlations that make electrons heavier are left out."], "structure": {"cell": {"a": 12.17, "b": 7.245, "c": 5.852}, "sites": [["Mg", "8e", 0.1702, 0, 0], ["Ni", "4c", 0, 0.0972, 0.25], ["In", "4c", 0, 0.7482, 0.25], ["In", "8g", 0.1261, 0.3862, 0.25]], "relaxed_in": "r²SCAN", "starting_structure": "a calculated one from the Alexandria database"}, "values": {"plasma_frequency_eV": 4.21, "rms_fermi_velocity_1e5_m_per_s": 7.84, "resistivity_times_mean_free_path_1e-16_ohm_m2": 23.2, "lowest_plasma_frequency_eV": 3.62, "highest_plasma_frequency_eV": 4.97, "resistivity_times_mean_free_path_along_best_axis_1e-16_ohm_m2": 17.3, "resistivity_times_mean_free_path_along_worst_axis_1e-16_ohm_m2": 31.0}, "ground_state": {"method": "r²SCAN", "program": "dft", "energy_above_hull_meV_per_atom": 50, "magnetic_order": "none"}, "notes_on_the_results": {"notes": ["The plasma frequency is 4.97 eV along c, 3.93 along b and 3.62 along a, with a root mean square of 4.21. On their own k-mesh, these sums have 0.24 states per eV and atom at the Fermi level.", "The resistivity times λ is 17.3 × 10⁻¹⁶ Ω m² along c, 25.5 along b and 31.0 along a, with a harmonic mean of 23.2."]}, "run_times": {"this_property": ["r²SCAN single point with band energies, 10 runs (12 atoms, 192 k-points): from 11 s (bands at 58 k-points) to 52 s (bands at 1,196 k-points) on 16 vCPUs (AMD EPYC), summing to 4.5 min.", "BoltzTraP2, band interpolation and Boltzmann transport, 5 runs (12 atoms, 6 bands): from 6 s (58 irreducible k-points) to 37 s (2,392 irreducible k-points) on 4 vCPUs (AMD EPYC), summing to 68 s.", "Together these used 76 vCPU-minutes."]}}